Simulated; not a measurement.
{"formula": "CaLaY2Co", "space_group": "P4/mmm", "property": "magnetic ground state among collinear orders", "method": {"name": "r²SCAN", "program": "dft", "known_error": "On metals of V to Ni other than oxides and halides in our tests, it told rightly whether a magnet has a net moment or is an antiferromagnet in 82 of 96, made strong magnets' net moments 14% too large on average, and gave moments to 13 of 22 that have no magnetic order. Its competing phases and elements may have used any of our builds. Put on one zero, their energies agreed within 0.13 meV per atom in nine of ten, but about one magnetic run in fifty ended in another state."}, "notes": ["The moments are spins alone, and a site's is that within a sphere whose radius is about 0.4 of its atom's shortest bond.", "This is the lowest state found from 19 collinear starts.", "Plain r²SCAN's moments in the antiferromagnetic metals that we tested were about right where the measured ones are large, but 1 to 2 μB too high where those are about 2 μB or less. Plain r²SCAN also gives moments, small or large, to many metals that have no magnetic order."], "values": {"magnetic_order": "antiferromagnetic", "kind_of_order_is_decided_in_this_method": true, "net_moment_μB_per_formula_unit": 0.0, "site_moments_μB": {"Y": [0.11, -0.11], "Co": [0.71, -0.71]}}, "structure": {"cell": {"a": 5.496, "c": 5.342}, "sites": [["Ca", "1a", 0, 0, 0], ["La", "1c", 0.5, 0.5, 0], ["Y", "2e", 0, 0.5, 0.5], ["Co", "1d", 0.5, 0.5, 0.5]], "relaxed_in": "r²SCAN", "starting_structure": "a calculated one from the Alexandria database"}, "ground_state": {"method": "r²SCAN", "program": "dft", "energy_above_hull_meV_per_atom": null}, "notes_on_the_results": {"notes": ["The spin density's absolute value adds up to 2.06 μB per formula unit, and the moments within atomic spheres, without their signs, to 0.93. Before it's relaxed, this state lies 4.6 meV per atom below the one without spin, and 4.7 on a finer k-mesh. Another pattern of the spins is too close in energy to rank, so the pattern is in doubt, and with it the bands near the Fermi level. DFT often gives a metal weak moments that the real one lacks, so this one's may not be real.", "The energy above the hull has no value, since the competing phases weren't searched for spins that no one atom holds, which could lower them too. The crystal's state without spin lies at least 74 meV per atom above the hull, by our list of measured and predicted phases in the same method, and perhaps much more."]}}